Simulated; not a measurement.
{"formula": "RhIrZn2", "space_group": "Fm-3m", "property": "optical response and colour of a metal", "method": {"name": "r²SCAN", "program": "dft", "known_error": "In our tests on 21 metals, its reflectance near 633 nm missed the measured one by 4 percentage points in the median, but by 19 to 28 in copper, TiN and AuAl₂, and in an earlier test by 38 in VN."}, "notes": ["The spectrum is that of independent particles, without local fields or spin–orbit coupling. The free electrons' damping isn't calculated, but taken as 0.1 eV. The transitions between bands are smeared by 0.1 eV, and their lifetimes, which would smooth peaks and dips, are left out.", "A reflectance is a flat surface's at normal incidence, and the colour is that of its mirror reflection in daylight. They and ε are means over polarisations. The film is free-standing and has that mean ε, and the sunlight is AM1.5G. The sphere is far smaller than the wavelength, and a value for a range is a mean over photon energy. The dip is the lowest clear local minimum from 390 to 750 nm, and its place is only rough.", "The lowest plasmon is taken as the first energy at which ε₁ rises through zero with an ε₂ under 2, or under 5 if that zero is sharp. The strongest peak of energy loss can lie far higher. Over 8 eV ε₁ often grazes zero, so the plasmon can be many eV wide, and another zero could have counted. Its energy hasn't been tested against measurement."], "structure": {"cell": {"a": 5.988}, "sites": [["Rh", "4a", 0, 0, 0], ["Ir", "4b", 0.5, 0.5, 0.5], ["Zn", "8c", 0.25, 0.25, 0.25]], "relaxed_in": "r²SCAN", "starting_structure": "a calculated one from the Alexandria database"}, "values": {"unscreened_plasma_energy_of_free_electrons_eV": 7.63, "lowest_plasmon_eV": 14.88, "interband_onset_eV": null, "reflectance_percent": {"450 nm": 50, "550 nm": 45, "633 nm": 45, "650 nm": 48}, "permittivity_at_633_nm": {"ε1": -1.7, "ε2": 9.1}, "dip_in_reflectance": {"wavelength_nm": 600, "reflectance_percent": 43}, "interband_ε2": {"0.5 eV": 26, "0.75 eV": 18, "1 eV": 9.0, "1.25 eV": 6.6, "1.5 eV": 6.4, "2 eV": 8.8, "3 eV": 12, "5 eV": 4.7}, "plasmonic_quality_−ε1/ε2_at_633_nm": 0.19, "colour_CIELAB": {"L*": 73, "a*": 1, "b*": -4, "C*": 4}, "sunlight_absorbed_by_an_opaque_piece_percent": 33, "daylight_through_a_10_nm_film_percent": 36, "absorption_of_a_small_sphere_in_water_um2_per_um3": {"400 to 700 nm": 21, "700 to 1350 nm": 5.9}, "mean_interband_ε2_from_800_to_2500_nm": 12}, "ground_state": {"method": "r²SCAN", "program": "dft", "energy_above_hull_meV_per_atom": 37, "magnetic_order": "none"}, "notes_on_the_results": {"notes": ["The mean ε₁ first rises through zero at 2.07 eV, but with an ε₂ of 11 that is too damped to count as a plasmon. The lowest zero that is sharp, or has little loss, is the plasmon at 14.88 eV.", "Up to 8 eV, the mean ε₂ of the transitions between bands has local peaks of 14 at 2.7 eV and 7.0 at 6.1 eV. It is already over 1 at 0.3 eV, the lowest energy that is looked at, so no onset is given. A clear window, in which it stays under 1 just above the plasmon, is looked for only where the plasmon lies under 5 eV.", "Between 0.5 and 5 eV, a small sphere of it in water absorbs with its most prominent peak at 4.64 eV, where its cross-section for each volume is 74 μm² per μm³ and ε is −0.80 + 5.3i. The sphere's plasmon needs ε₁ near −3.5 and a small ε₂."]}, "run_times": {"this_property": ["r²SCAN single point with independent-particle optics (4 atoms, 10×10×10 k-mesh, 58 bands, k·p interpolation between the k-points): 29 s on 4 vCPUs (Intel Xeon)."]}}